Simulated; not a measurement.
{"formula": "Ca2Pt2Al3Sn", "space_group": "Cm", "property": "plasma frequency and Fermi velocity", "method": {"name": "r²SCAN", "program": "The DFT code and BoltzTraP2 26.3.1", "known_error": "In our tests on 28 metals, its plasma frequencies missed the measured ones by 13% in the median and were mostly too high, most of all in the magnets Fe and FeSn, at 1.7 and 2.6 times the measured."}, "notes": ["BoltzTraP2 interpolated the bands from 845 irreducible k-points. The sums over the Fermi surface are at 300 K, without spin–orbit coupling. The plasma frequency is Drude's, unscreened. All electrons are taken to have one mean free path λ, which isn't calculated. Correlations that make electrons heavier are left out."], "values": {"plasma_frequency_eV": 4.36, "rms_fermi_velocity_1e5_m_per_s": 6.46, "resistivity_times_mean_free_path_1e-16_ohm_m2": 17.7, "lowest_plasma_frequency_eV": 3.86, "highest_plasma_frequency_eV": 5.11, "resistivity_times_mean_free_path_along_best_axis_1e-16_ohm_m2": 13.7, "resistivity_times_mean_free_path_along_worst_axis_1e-16_ohm_m2": 22.2}, "structure": {"cell": {"a": 10.622, "b": 4.247, "c": 7.251, "beta": 90.31}, "sites": [["Ca", "2a", 0, 0, 0], ["Ca", "2a", 0.1242, 0, 0.4796], ["Pt", "2a", 0.2715, 0, 0.9847], ["Pt", "2a", 0.8404, 0, 0.4724], ["Al", "2a", 0.3941, 0, 0.2875], ["Al", "2a", 0.7199, 0, 0.1731], ["Al", "2a", 0.7239, 0, 0.7876], ["Sn", "2a", 0.425, 0, 0.6852]], "relaxed_in": "r²SCAN", "starting_structure": "a calculated one from the Open Quantum Materials Database"}, "ground_state": {"method": "r²SCAN", "program": "dft", "energy_above_hull_meV_per_atom": 60, "magnetic_order": "none"}, "notes_on_the_results": {"notes": ["The plasma frequency is 5.11 eV along b, 3.99 at 4° from [101] and 3.86 at 17° from [10−1], with a root mean square of 4.36. On their own k-mesh, these sums have 0.36 states per eV and atom at the Fermi level.", "The resistivity times λ is 13.7 × 10⁻¹⁶ Ω m² along b, 19.3 along a and 22.2 along c, with a harmonic mean of 17.7."]}, "run_times": {"this_property": ["r²SCAN single point with band energies, 5 runs (8 atoms, 288 k-points): from 12 s (bands at 148 k-points) to 24 s (bands at 845 k-points) on 16 vCPUs (AMD EPYC), summing to 92 s.", "BoltzTraP2, band interpolation and Boltzmann transport, 3 runs (8 atoms): from 6 s (4 bands, 148 irreducible k-points) to 7 s (5 bands, 845 irreducible k-points) on 4 vCPUs (Intel Xeon), summing to 20 s.", "Together these used 26 vCPU-minutes."]}}